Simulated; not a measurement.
{"material": "amorphous Ta₆₆Nb₁₈Zr₁₁La₅ oxide", "nominal_atomic_percent": {"La": 1.47, "Nb": 5.3, "O": 70.54, "Ta": 19.44, "Zr": 3.24}, "how_its_cells_were_made": "The learned potential PET-MAD-S 1.6 cooled 6 melts of about 99 atoms (starting temperature 4000 to 4400 K) at 87 to 97 K/ps, with its pressure corrected to DFT's, to 45% of their starting temperature, and then to 300 K in a few ps. VASP, in r²SCAN+rVV10 without spin, then relaxed each glass's atoms and volume at 0 K. Springs kept the hot anions from pairing. So fast a quench leaves more disorder than a real glass has, and the composition may really crystallise or unmix.", "cell": "Number 4 of 6. One cell's values scatter about the glass's.", "atoms_in_the_cell": {"La": 2, "Nb": 5, "O": 69, "Ta": 19, "Zr": 3}, "structure": {"method": "A learned potential's quench, last relaxed in r²SCAN+rVV10 by our DFT code.", "cubic_cell_side_angstrom": 11.463, "positions_angstrom": {"La": [[5.98, 5.87, 10.85], [9.1, 9.18, 4.95]], "Nb": [[8.62, 8.4, 10.88], [2.69, 7.28, 10.38], [9.07, 5.24, 5.53], [6.46, 9.1, 2.63], [9.29, 1.13, 3.0]], "O": [[2.51, 6.24, 8.69], [5.29, 4.94, 8.68], [8.76, 2.96, 1.75], [11.01, 5.25, 4.82], [1.79, 0.6, 8.51], [10.84, 2.31, 2.88], [4.28, 1.65, 4.93], [7.44, 1.71, 3.4], [8.74, 10.36, 10.28], [3.34, 1.75, 2.44], [1.34, 3.32, 9.66], [0.36, 9.61, 7.97], [4.49, 9.51, 3.67], [10.42, 7.66, 3.42], [4.1, 4.56, 5.19], [3.83, 6.91, 3.3], [5.37, 1.02, 0.48], [5.89, 2.66, 6.81], [10.47, 2.31, 8.91], [7.6, 9.33, 0.8], [7.44, 5.06, 6.6], [9.98, 4.12, 11.04], [1.29, 4.27, 7.18], [1.76, 8.71, 3.41], [9.63, 11.32, 4.26], [1.96, 8.8, 9.71], [1.83, 3.29, 4.5], [2.35, 1.16, 11.13], [1.13, 3.95, 1.14], [1.26, 6.13, 2.72], [3.68, 5.58, 11.39], [9.33, 9.16, 7.31], [9.08, 0.16, 1.51], [3.49, 4.38, 2.41], [10.06, 8.38, 9.54], [9.94, 3.97, 6.63], [6.0, 9.48, 7.53], [6.16, 11.44, 5.57], [8.24, 2.02, 5.7], [6.23, 10.63, 10.3], [5.72, 3.28, 3.78], [11.03, 5.98, 8.41], [7.95, 7.78, 2.86], [11.23, 11.34, 9.9], [4.51, 7.77, 10.03], [11.16, 1.94, 0.1], [10.15, 8.17, 0.75], [3.28, 10.37, 1.35], [6.78, 9.12, 4.58], [3.89, 10.27, 9.21], [3.14, 10.03, 6.64], [8.16, 6.69, 0.35], [4.74, 7.61, 5.97], [6.47, 10.89, 2.28], [8.07, 1.63, 10.89], [11.46, 8.24, 5.68], [9.47, 0.16, 7.61], [5.17, 8.24, 1.52], [8.18, 4.95, 3.83], [2.53, 7.57, 0.91], [1.19, 5.92, 10.82], [8.13, 2.61, 8.18], [7.57, 4.34, 9.71], [1.95, 6.51, 5.44], [9.28, 6.92, 6.12], [7.09, 8.0, 9.79], [6.44, 4.53, 1.34], [11.25, 1.97, 6.02], [10.23, 5.24, 1.92]], "Ta": [[2.36, 5.38, 1.33], [3.64, 0.72, 0.95], [10.76, 3.47, 1.29], [0.71, 7.32, 4.12], [3.39, 8.7, 2.31], [9.39, 6.93, 1.87], [6.64, 4.02, 7.91], [0.79, 1.54, 10.05], [10.05, 10.31, 8.89], [9.57, 1.91, 7.0], [3.75, 6.37, 5.05], [5.55, 9.29, 9.29], [3.64, 3.09, 3.91], [8.93, 2.96, 10.0], [0.43, 3.74, 5.68], [7.27, 3.7, 2.68], [1.08, 5.1, 9.05], [6.25, 1.74, 5.18], [2.24, 10.29, 8.25]], "Zr": [[5.06, 9.66, 5.73], [10.77, 7.8, 7.51], [7.28, 11.41, 0.37]]}}, "density": {"method": "The volume that VASP's r²SCAN+rVV10 gave after the learned potential's quench.", "known_error": "It was 4% from the measured density (root mean square) in 45 oxide glasses and dense films.", "g_per_cm3": 6.13}, "thermal_conductivity": {"method": "Calculated by the harmonic theory of Allen and Feldman, in r²SCAN+rVV10 without spin, by our plane-wave PAW DFT code. That relaxed the cell's atoms again at its volume, to 0.003 eV/Å, and found its force constants by perturbation theory, at 500 eV and Γ. They were interpolated to 4×4×4 wavevectors, with the long-ranged forces of the Born charges. A mode's diffusivity sums its couplings to the others by the heat flux, and we gave that sum's delta function a Gaussian's standard deviation of 1.1 meV, which is four spacings of the lower half of the modes. The modes have Bose–Einstein statistics, and the structure is frozen at every temperature. Anharmonicity, the long free paths of sound waves, any electrons' heat and a film's interfaces are left out.", "known_error": "It usually reads low, and it failed its check on films. For about 55 bulk oxide glasses at room temperature, it gave a median 0.8 of the measured value, and 0.65 to 1.1 for eight in ten. About a quarter of those were measured as diffusivities, which we multiplied by our own heat capacities. For 19 oxide and nitride films the median was 0.8 too, but that range was 0.5 to 1.6, and it predicted the changes between one laboratory's films no better than assuming none. In–Zn and In–Ga–Zn oxides read 0.45 to 0.75, and no oxide of Hf or Zr could be checked. Other temperatures are nearly unchecked, and the cold values can be much lower still, as Si₃N₄'s was at 100 K.", "cautions": ["Some of these results are doubtful; see the notes after them."], "at_300_k_w_per_m_k": 0.616, "along_x_y_and_z_at_300_k_w_per_m_k": [0.616, 0.598, 0.634], "by_temperature_w_per_m_k": {"100 K": 0.324, "150 K": 0.434, "200 K": 0.513, "250 K": 0.572, "300 K": 0.616, "400 K": 0.674, "500 K": 0.709, "600 K": 0.73}, "notes_on_the_results": {"cautions": ["In this cell, some interpolated modes away from Γ are imaginary, and are left out."]}}, "dielectric_response": {"method": "Perturbation theory in r²SCAN+rVV10 by our DFT code, on a shifted 2×2×2 mesh, with the ions' part from the harmonic modes at Γ. One soft mode can dominate that part in a cell.", "known_error": "These weren't themselves checked against measurements. In 356 oxide cells both constants were a median 2% above those of a method in VASP, whose static constant erred by about 25% against measured oxides. That one was 1.6 to 1.8 times too high for five of nine films with much La or Zr, and only 0.4 to 0.6 of the four highest measured constants, those of Nb₂O₅, SrTa₂O₆, LaLuO₃ and a bismuth borate.", "electronic_dielectric_constant": 3.96, "static_dielectric_constant": 16.8, "mean_born_charges_e": {"La": 4.6, "Nb": 5.41, "O": -2.41, "Ta": 5.91, "Zr": 5.94}}, "run_times": ["r²SCAN+rVV10 relaxation, perturbation theory with a field and Allen–Feldman sums in our DFT code (98 atoms): 642 s on 16 vCPUs (AMD EPYC)."]}